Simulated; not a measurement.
{"formula": "RaCa4Te5", "space_group": "C2/m", "property": "refractive index and optical absorption", "method": {"name": "r²SCAN+rVV10 by independent particles, moved to HSE06's gap, without excitons, local fields, phonons or spin–orbit coupling", "program": "dft", "known_error": "In our tests on 54 crystals with direct gaps over 1.2 eV, it missed the refractive index measured below the gap by 3% on average, while Abbe numbers were about a quarter too high, and absorption near the edge was often only half the measured."}, "notes": ["If p, d or f levels of Te form a band edge, spin–orbit coupling mixes them, which can brighten a weak or forbidden transition, though not one that parity forbids.", "The onsets share the error of HSE06's gap. In our tests on 150 semiconductors to which it gave 1 to 4 eV, HSE06 missed the measured gap by 0.3 eV on average, and was up to about 1 eV too narrow in ionic ones.", "Coordinates of k are in the reciprocal axes of the conventional cell.", "The remaining notes are on the crystal's structure and ground state.", "Nearly all the compounds of Ra from which the hull is built are copies of like elements' compounds, so a missing competing phase is likelier than usual.", "The gap in r²SCAN+rVV10 is typically 20 to 30% too narrow, by our tests.", "With spin–orbit coupling a gap in r²SCAN+rVV10 is usually too narrow, so it needn't be nearer the real one than the gap without."], "caution": "Some of these results are doubtful; see the notes after them.", "structure": {"cell": {"a": 15.311, "b": 4.603, "c": 11.362, "beta": 119.51}, "sites": [["Ra", "2a", 0, 0, 0], ["Ca", "4i", 0.2018, 0, 0.7898], ["Ca", "4i", 0.4049, 0, 0.6006], ["Te", "2c", 0, 0, 0.5], ["Te", "4i", 0.2071, 0, 0.3183], ["Te", "4i", 0.3875, 0, 0.1122]], "relaxed_in": "r²SCAN+rVV10", "starting_structure": "a guess, made by putting other elements into another crystal's structure, with its cell estimated from like compounds, by learned potentials and a fit to DFT's volumes"}, "values": {"refractive_index_at_long_wavelengths": 2.41, "electronic_permittivity": 5.82, "refractive_index_at_589_nm": 2.6, "refractive_index_at_589_nm_by_polarisation": {"along b": 2.59, "at 52° from a": 2.6, "at 22° from c": 2.61}, "birefringence_at_long_wavelengths": 0.01, "birefringence_at_589_nm": 0.018, "abbe_number": null, "onset_of_direct_absorption_at_1_per_μm_eV": 3.01, "onset_above_band_gap_eV": 0.72, "onset_of_direct_absorption_at_10_per_μm_eV": 3.3, "direct_absorption_at_589_nm_per_μm": 0, "efficiency_of_an_ideal_solar_cell_0.5_μm_thick_by_direct_absorption_percent": 3.5}, "ground_state": {"method": "r²SCAN+rVV10", "program": "dft", "energy_above_hull_meV_per_atom": 42, "magnetic_order": "none"}, "notes_on_the_results": {"notes": ["Every transition is moved up by 0.41 eV, which makes the least direct gap 2.82 eV, as in HSE06. The band gap in HSE06 is 2.29 eV, and without phonons nothing is absorbed between the two.", "The transition across r²SCAN+rVV10's least direct gap, at a point near k = (0.61, 0, −0.2), is weak: its Kane energy 2|p|²/m is 0.02 eV, as a mean over polarisations. The first transition at that point whose mean Kane energy is 1 eV or more lies 0.47 eV higher.", "The polarisations' onsets lie close together: their spread, from where one reaches 1 per μm to where all do, is 0.06 eV.", "Up to 10 eV, the mean ε₂, smoothed by 0.1 eV, has a peak of 9.5 at 5.6 eV.", "The mean index rises by 0.1742 from 656 to 486 nm, for an Abbe number of 9.2, which doesn't count, since with phonons the crystal would absorb some of that light across its indirect gap.", "Sunlight (AM1.5G) offers 9.2 mA/cm² above the band gap of 2.29 eV, of which a film 500 nm thick on a mirror, with no reflection at its front, absorbs 1.9 by direct transitions. With only the radiative loss of a perfect absorber with that gap, a film's efficiency would be 3.5%. With so indirect a gap a real film also absorbs with a phonon's help, as silicon does, and could be far more efficient.", "Spin–orbit coupling, which is left out, narrows the least direct gap by 0.25 eV, and may move the onsets by as much. A solar cell's efficiency could be far from this one."]}, "run_times": {"this_property": ["HSE06 single point with band energies (10 atoms, 30 k-points, bands at 6 k-points): 26 s on 32 vCPUs (Intel Xeon).", "r²SCAN+rVV10 single point with independent-particle optics, 2 runs (10 atoms, 54 k-points): 76 s (1 k-point for the optics, 46 empty bands) and 30 min (85 empty bands, k·p interpolation between the k-points) on 4 vCPUs (Intel Xeon).", "Together these used 2.3 vCPU-hours."]}}